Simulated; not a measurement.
{"material": "amorphous Sb₁₉Ga₁₃Se₆₈", "family": "chalcogenide glasses", "design": {"Ge": 0, "As": 0, "Sb": 19, "Si": 0, "Ga": 13, "chalcogens": {"Se": 100}}, "nominal_atomic_percent": {"Sb": 19, "Ga": 13, "Se": 68.0}, "method": "One small cell of this glass, which a learned potential quenched from the melt. r²SCAN-D3 in the DFT code relaxed the atoms without spin, in a cell whose volume the potential had set, and HSE06 was run on the result. A gap lies between a cell's highest filled and lowest empty levels at Γ. The gap without tail states leaves about four orbitals per hundred atoms out of each band. The formation energy is from the elements' crystals, with no correction. The quench is many orders of magnitude faster than any real melt's, and the glass has no hydrogen or pores, so a deposited film may be denser or lighter. This composition may crystallise or unmix when it is really melted. In tests r²SCAN-D3 lowered the potential's resting cells by 20 to 75 meV/atom, so the potential's structures are approximate. No glass with Sb and without Ge was compared with measurements. In such selenides this potential has given Sb four Se at 2.72 Å, where measured Ge–Ga–Sb–Se glasses have three at 2.58 Å, so this network may be its artefact.", "check_against_measurements": "None of these values has been checked against measurements.", "atoms_in_the_cell": {"Ga": 11, "Sb": 15, "Se": 55}, "shows_crystalline_order": false, "formation_energy_ev_per_atom": -0.247, "relaxation": {"converged": true, "steps": 25, "energy_change_ev": -2.303, "largest_force_left_ev_per_angstrom": 0.057}, "structure_from_the_learned_potential": {"cubic_cell_side_angstrom": 13.26, "positions_angstrom": {"Ga": [[0.785, 2.582, 5.125], [4.383, 3.862, 4.02], [13.015, 2.951, 8.54], [6.881, 12.639, 1.276], [2.122, 9.266, 7.073], [11.27, 2.725, 2.941], [6.9, 1.082, 9.252], [2.807, 9.358, 3.54], [3.585, 11.967, 8.959], [9.35, 13.007, 3.197], [10.766, 0.686, 8.916]], "Sb": [[5.819, 7.146, 5.397], [9.147, 9.619, 3.335], [2.615, 3.064, 10.53], [7.52, 3.017, 2.958], [2.032, 6.315, 2.089], [9.218, 11.322, 12.251], [0.472, 12.433, 7.272], [4.252, 6.323, 11.864], [11.271, 10.151, 9.459], [9.002, 3.653, 10.199], [4.414, 0.381, 3.791], [13.244, 3.835, 13.039], [2.922, 9.748, 12.591], [8.883, 6.325, 2.126], [8.956, 6.162, 7.362]], "Se": [[5.473, 4.589, 2.068], [6.844, 6.035, 12.261], [5.287, 1.236, 11.12], [0.378, 10.249, 5.783], [10.415, 9.476, 0.624], [3.805, 8.226, 1.472], [2.972, 13.206, 7.023], [11.042, 11.431, 3.743], [10.786, 2.801, 7.705], [5.905, 2.191, 5.082], [0.198, 7.019, 0.312], [7.278, 3.284, 8.334], [3.466, 12.942, 11.159], [0.96, 7.871, 3.825], [11.8, 5.916, 6.699], [12.665, 0.949, 2.046], [1.617, 3.426, 7.165], [12.807, 7.221, 8.296], [6.428, 7.006, 7.887], [10.709, 11.954, 7.588], [4.165, 9.466, 5.615], [2.568, 3.46, 13.104], [6.638, 10.918, 12.942], [3.855, 5.451, 5.68], [0.904, 10.928, 0.898], [12.696, 4.28, 4.038], [1.109, 8.065, 11.668], [12.962, 0.482, 5.145], [5.122, 0.986, 1.38], [2.557, 2.327, 3.369], [7.054, 8.211, 2.379], [11.864, 11.597, 11.499], [1.782, 10.389, 9.239], [8.842, 9.762, 10.187], [13.112, 0.829, 9.718], [6.608, 12.754, 7.48], [9.89, 3.755, 1.247], [4.113, 4.975, 9.662], [2.239, 11.563, 2.712], [4.755, 8.616, 10.821], [8.963, 0.607, 10.567], [9.51, 6.216, 9.901], [7.169, 11.918, 3.596], [9.764, 7.419, 13.03], [9.635, 1.733, 4.52], [0.279, 4.517, 10.419], [9.913, 8.591, 6.877], [8.056, 5.077, 4.518], [5.773, 10.993, 8.826], [9.081, 0.399, 0.874], [1.807, 6.982, 7.692], [10.698, 7.503, 3.518], [7.071, 3.729, 12.071], [8.16, 9.679, 5.826], [12.659, 1.275, 12.942]]}}, "structure_relaxed_by_dft": {"cubic_cell_side_angstrom": 13.26, "positions_angstrom": {"Ga": [[0.748, 2.64, 4.966], [4.475, 4.107, 3.956], [12.776, 2.86, 8.924], [6.808, 12.519, 1.211], [2.131, 9.367, 7.207], [11.22, 2.663, 2.69], [6.958, 1.082, 9.233], [2.587, 9.427, 3.659], [3.656, 12.18, 9.105], [9.348, 12.917, 3.017], [10.698, 0.491, 9.018]], "Sb": [[5.597, 7.319, 5.335], [9.045, 9.457, 3.518], [2.943, 2.879, 10.536], [7.427, 2.982, 2.755], [1.842, 6.327, 2.306], [9.052, 11.214, 12.109], [0.614, 12.61, 7.375], [4.176, 6.281, 11.971], [11.274, 9.997, 9.449], [9.225, 3.691, 10.384], [4.472, 0.505, 3.916], [0.149, 3.617, 13.103], [2.622, 9.594, 12.736], [8.879, 6.192, 1.983], [8.633, 6.076, 7.355]], "Se": [[5.492, 4.813, 1.955], [6.816, 6.538, 11.838], [5.252, 1.404, 11.115], [0.497, 10.44, 5.887], [10.433, 9.198, 0.257], [3.642, 8.249, 1.619], [3.022, 0.428, 7.33], [10.922, 11.124, 3.129], [10.672, 2.612, 7.854], [6.031, 2.405, 4.979], [13.224, 7.107, 0.621], [7.213, 3.418, 8.771], [3.634, 12.938, 11.403], [0.844, 7.883, 4.085], [12.774, 5.483, 6.543], [12.497, 0.69, 1.966], [1.086, 3.746, 7.192], [13.014, 6.96, 8.338], [6.348, 7.211, 7.836], [10.904, 11.842, 7.613], [4.121, 9.589, 5.623], [2.792, 3.36, 13.068], [6.53, 11.023, 12.653], [3.652, 5.632, 5.538], [0.719, 10.877, 0.989], [12.778, 4.233, 3.681], [1.124, 7.617, 11.922], [13.012, 0.533, 5.136], [5.111, 0.928, 1.457], [2.685, 2.457, 3.457], [7.232, 8.363, 2.174], [11.723, 11.425, 11.58], [1.685, 10.754, 9.253], [8.755, 9.744, 9.997], [13.04, 0.677, 9.897], [6.547, 12.941, 7.388], [10.118, 3.815, 0.93], [4.084, 5.027, 9.73], [2.038, 11.579, 2.75], [4.45, 8.637, 10.947], [8.881, 0.462, 10.638], [9.708, 6.185, 9.678], [7.198, 11.825, 3.541], [9.697, 7.246, 12.733], [9.667, 1.653, 4.261], [13.222, 4.48, 10.661], [10.051, 8.317, 6.847], [8.347, 4.958, 4.235], [5.777, 11.143, 8.72], [9.015, 0.213, 0.686], [2.077, 7.266, 8.284], [10.667, 7.418, 3.375], [7.403, 4.353, 12.329], [8.337, 9.62, 5.978], [13.185, 1.001, 12.969]]}}, "run_times": ["a learned potential's quench at 0.5 K/ps in LAMMPS, 4 melts to a run, 4 runs (400 atoms): 5,895 to 6,085 s each on 4 vCPUs (AMD EPYC).", "a learned potential's quench of 6 small cells in LAMMPS (81 atoms): 250 s on 4 vCPUs (AMD EPYC).", "r²SCAN-D3 relaxation, 6 runs (81 to 82 atoms): 182 to 707 s each on 16 vCPUs (AMD EPYC, Intel Xeon).", "r²SCAN-D3 single point, 6 runs (81 to 82 atoms): 9 to 19 s each on 16 vCPUs (AMD EPYC, Intel Xeon).", "HSE06 single point, 6 runs (81 to 82 atoms): 28 to 120 s each on 16 vCPUs (AMD EPYC, Intel Xeon)."]}